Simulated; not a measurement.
{"formula": "Zr2ON2", "space_group": "P1", "property": "band gap", "method": {"name": "HSE06, without phonons or spin–orbit coupling, but for the values that name the coupling", "program": "dft", "known_error": "In our tests on 150 semiconductors to which it gave 1 to 4 eV, HSE06 missed the measured gap by 0.3 eV on average, and was up to about 1 eV too narrow in ionic ones."}, "notes": ["HSE06's band edges were sought on its k-mesh, at points where the ground state's bands lie at or near their edges, and where its own levels pointed to a narrower gap. So a place that symmetry doesn't fix is usually taken from those bands, and is only rough.", "Coordinates of k are in the reciprocal axes of the conventional cell."], "values": {"band_gap_eV": 2.82, "gap_type": "indirect", "valence_top_at": "near k = (0.28, 0.35, −0.31)", "conduction_bottom_at": "Γ", "least_direct_gap_eV": 2.93, "least_direct_gap_at": "Γ", "band_gap_with_spin_orbit_eV": 2.81}, "structure": {"cell": {"a": 8.777, "b": 8.786, "c": 8.788, "alpha": 109.71, "beta": 109.34, "gamma": 109.31}, "sites": [["Zr", "1a", 0, 0, 0], ["Zr", "1a", 0.004, 0.5099, 0.4992], ["Zr", "1a", 0.0351, 0.2796, 0.8207], ["Zr", "1a", 0.2225, 0.2493, 0.5355], ["Zr", "1a", 0.2473, 0.0359, 0.7747], ["Zr", "1a", 0.2605, 0.5412, 0.2873], ["Zr", "1a", 0.2934, 0.8271, 0.0347], ["Zr", "1a", 0.4725, 0.7924, 0.7537], ["Zr", "1a", 0.5028, 0.5677, 0.0658], ["Zr", "1a", 0.5109, 0.0701, 0.5654], ["Zr", "1a", 0.5504, 0.2949, 0.3203], ["Zr", "1a", 0.7196, 0.7535, 0.5402], ["Zr", "1a", 0.7482, 0.0362, 0.2739], ["Zr", "1a", 0.7692, 0.5461, 0.7876], ["Zr", "1a", 0.8046, 0.3288, 0.043], ["Zr", "1a", 0.9827, 0.7977, 0.2549], ["O", "1a", 0.2481, 0.5767, 0.0516], ["O", "1a", 0.2707, 0.5037, 0.5233], ["O", "1a", 0.2894, 0.0822, 0.0554], ["O", "1a", 0.4822, 0.3186, 0.5484], ["O", "1a", 0.5314, 0.0742, 0.8361], ["O", "1a", 0.7137, 0.5313, 0.0163], ["O", "1a", 0.7709, 0.8107, 0.3301], ["O", "1a", 0.9903, 0.2842, 0.5591], ["N", "1a", 0.0227, 0.2704, 0.0589], ["N", "1a", 0.0301, 0.5844, 0.2988], ["N", "1a", 0.0311, 0.7632, 0.0247], ["N", "1a", 0.2155, 0.769, 0.7521], ["N", "1a", 0.2292, 0.9983, 0.5159], ["N", "1a", 0.3027, 0.3142, 0.8199], ["N", "1a", 0.4821, 0.4921, 0.2687], ["N", "1a", 0.4941, 0.8111, 0.5163], ["N", "1a", 0.5171, 0.032, 0.3188], ["N", "1a", 0.5308, 0.7978, 0.016], ["N", "1a", 0.7239, 0.777, 0.799], ["N", "1a", 0.7433, 0.262, 0.2359], ["N", "1a", 0.7876, 0.2981, 0.7713], ["N", "1a", 0.7993, 0.5456, 0.5578], ["N", "1a", 0.9843, 0.0045, 0.7354], ["N", "1a", 0.9974, 0.0536, 0.2566]], "relaxed_in": "r²SCAN", "starting_structure": "a calculated one from the Materials Project"}, "ground_state": {"method": "r²SCAN", "program": "dft", "energy_above_hull_meV_per_atom": 0, "band_gap_eV": 2.12, "magnetic_order": "none"}, "notes_on_the_results": {"notes": ["The gap with spin–orbit coupling is HSE06's, less the 0.01 eV that the coupling takes from the gap in r²SCAN on this structure."]}, "run_times": {"this_property": ["HSE06 single point with band energies (40 atoms, 3×3×3 k-mesh, bands at 9 k-points): 80 s on 32 vCPUs (AMD EPYC).", "r²SCAN+SOC single point with band energies (40 atoms, 3×3×3 k-mesh, with a search for the band edges over many further k-points): 4.0 min on 16 vCPUs (AMD EPYC).", "Together these used 1.8 vCPU-hours.", "Of these, the runs added for a study of the band edges with spin–orbit coupling (methods run: r²SCAN+SOC) used 65 vCPU-minutes.", "A calculation may also rest on runs that weren't added for it."]}}